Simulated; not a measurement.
{"formula": "BiOI", "space_group": "P4/nmm", "property": "the electronic and static permittivities, Born charges and optical vibrations at Γ", "method": {"name": "the dielectric response, starting from the crystal as relaxed in B3LYP", "program": "our DFT code", "run_in": "B3LYP", "by_quantity": ["birefringence: B3LYP, of the electrons alone, at long wavelengths; in size", "refractive index: B3LYP, of the electrons alone, at long wavelengths"], "in_general": "Perturbation theory gives the electronic permittivity and, except in most magnets, the Born charges. Where it can't take the ground state's functional, another stands in. Harmonic vibrations give the ions' part. Against measurements, r²SCAN's electronic permittivity was typically 5% off (HSE06's 2%), at worst 31% high or 66% low, and the top frequency 3%. Across 120 crystals, r²SCAN's static permittivity was typically 4% off below 20, and 21% above. Our DFT code gives the electrons' response and force constants. A repeat uses VASP. Our own scripts take slopes where runs give only forces or Berry phases, impose symmetry and sum rules, find the modes, and apply Gonze and Lee's formulas.", "caveats": ["Our DFT code calculated the response to a field and the vibrations at Γ by perturbation theory in B3LYP, for the relaxed crystal. The force constants come from a coarser k-mesh than usual, and are corrected by the change that r²SCAN shows between the two. The field's k-mesh was a little too coarse. So the response is corrected by two thirds of the change that r²SCAN shows from that mesh to a converged one, since HSE06's electronic permittivity changed by about that share in our tests.", "Those differ slightly, which adds to the error of any difference between the runs, and can by itself fail a check."]}, "caution": "Some of these results are doubtful; see the notes after them.", "values": {"electronic_permittivity": 4.1, "static_permittivity": null, "refractive_index": 2.025, "birefringence": 0.765, "lowest_optical_vibration_at_Γ_in_cm⁻¹": -8, "highest_vibration_at_Γ_without_the_longitudinal_shift_in_cm⁻¹": 474, "highest_vibration_at_Γ_with_the_longitudinal_shift_in_cm⁻¹": 488}, "structure": {"origin_choice": 2, "cell": {"a": 4.047, "c": 14.276}, "sites": [["Bi", "2c", 0.25, 0.25, 0.0856], ["O", "2a", 0.75, 0.25, 0], ["I", "2c", 0.25, 0.25, 0.7799]], "relaxed_in": "B3LYP", "starting_structure": "a measured one from the Crystallography Open Database"}, "notes_on_the_results": {"notes": ["Our DFT code calculated the response to a field and the vibrations at Γ by perturbation theory in B3LYP, for the relaxed crystal. The force constants come from a coarser k-mesh than usual, and are corrected by the change that r²SCAN shows between the two. The field's k-mesh was a little too coarse. So the response is corrected by two thirds of the change that r²SCAN shows from that mesh to a converged one, since HSE06's electronic permittivity changed by about that share in our tests. Uncorrected, its mean is 4.02.", "Electronic permittivity ε∞, with the ions held: 5.05 in the plane of a and b and 2.20 along c, with a mean of 4.10. Well below the gap and above the vibrations, the mean gives a refractive index of 2.025, and the birefringence is 0.765, with the lower index for a field along c.", "Born charges in e, as means over directions: Bi +4.45 (principal values +1.41, +5.97 and +5.97), O −2.91 (principal values −3.88, −3.88 and −0.98), I −1.54 (principal values −2.09, −2.09 and −0.43).", "The static permittivity is too unsure to count as a result. A polar vibration, at 8i cm⁻¹, is too near zero to tell whether the crystal would distort, since for such a vibration a real frequency under 20 cm⁻¹ can't be told from an imaginary one. From the electrons and the real vibrations alone, the static permittivity would be 13.7 in the plane of a and b and 2.45 along c, with a mean of 9.93.", "Optical vibrations at Γ, without the longitudinal shift, in cm⁻¹: 8i* (×2), 21 (×2), 58 (×2), 77, 101*, 151, 211* (×2), 346, 382 (×2), 474*. Those marked * are infrared-active. The lowest one's kinetic energy is 60% I and 39% Bi, and the highest one's 94% O. With the field that a long polar wave brings, the highest frequency in any direction is 488 cm⁻¹."], "on_the_method": {"caveats": ["The static permittivity is too unsure to count as a result. A polar vibration, at 8i cm⁻¹, is too near zero to tell whether the crystal would distort, since for such a vibration a real frequency under 20 cm⁻¹ can't be told from an imaginary one.", "Its layers, chains or molecules are all but unbound in this functional, so its volume probably depends on where the relaxation stopped."]}}, "run_times": {"this_calculation": ["Our DFT code, B3LYP DFPT Γ-point phonons with their ground state (6 atoms, 50 k-points): 3.7 min on 32 vCPUs (Intel Xeon).", "Our DFT code, r²SCAN DFPT Γ-point phonons with their ground state (6 atoms, 50 k-points): 28 s on 4 vCPUs (AMD EPYC).", "Our DFT code, r²SCAN DFPT Γ-point phonons with their ground state (6 atoms, 64 k-points): 13 s on 16 vCPUs (AMD EPYC).", "Our DFT code, B3LYP single point (6 atoms, 18 k-points): 14 s on 16 vCPUs (Intel Xeon).", "Our DFT code, B3LYP DFPT permittivity and Born charges with their ground state (6 atoms, 18 k-points): 83 s on 16 vCPUs (AMD EPYC).", "Our DFT code, r²SCAN DFPT permittivity and Born charges with their ground state (6 atoms, 18 k-points): 30 s on 4 vCPUs (AMD EPYC).", "Our DFT code, r²SCAN DFPT permittivity and Born charges with their ground state (6 atoms, 64 k-points, further k-points of its own for the field's response): 30 s on 4 vCPUs (AMD EPYC).", "Together these used 2.5 vCPU-hours."]}}